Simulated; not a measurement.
{"formula": "Cu4AuZn3", "space_group": "Pmma", "property": "Bader charges", "method": {"name": "r²SCAN, with Bader's analysis of the density", "program": "our DFT code", "known_error": "In our tests on over 100 crystals, our DFT code's and VASP's mean charges of an element differed by 0.01 e in the median, and by about 0.3 e at most, in perchlorates, where our DFT code's match a calculation with all the electrons."}, "notes": ["Sites are numbered by element in the order of the structure's list, and are given only where an element's atoms differ by 0.05 e or more.", "A Bader charge is not an oxidation state: in a salt it's usually smaller, and in an alloy it also counts how the atoms share the space.", "Our own script averages the atoms' charges, and gives any maximum of the density on a bond between two like atoms of a non-metal or metalloid to those atoms.", "Electrons between the atoms, as in an electride, count as an atom's unless the density has a maximum there.", "The values leave out spin–orbit coupling."], "structure": {"cell": {"a": 8.559, "b": 5.499, "c": 4.43}, "sites": [["Cu", "4g", 0, 0.2627, 0], ["Cu", "4k", 0.25, 0.2624, 0.3577], ["Au", "2c", 0, 0, 0.5], ["Zn", "2d", 0, 0.5, 0.5], ["Zn", "2e", 0.25, 0, 0.8799], ["Zn", "2f", 0.25, 0.5, 0.8668]], "relaxed_in": "r²SCAN", "starting_structure": "a calculated one from the Alexandria database"}, "values": {"mean_charges_e": {"Cu": -0.01, "Au": -0.7, "Zn": 0.25}, "charges_of_unlike_sites_e": {"Zn1": 0.3, "Zn2": 0.3, "Zn3": 0.14}, "mean_basin_volumes_Å3": {"Cu": 12.2, "Au": 18.9, "Zn": 12.2}}, "ground_state": {"method": "r²SCAN", "program": "our DFT code", "energy_above_hull_meV_per_atom": 19, "magnetic_order": "none"}, "run_times": {"this_property": ["Our DFT code, r²SCAN single point with Bader charges (16 atoms, 450 k-points): 23 s on 16 vCPUs (AMD EPYC)."]}}